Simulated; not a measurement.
{"formula": "HoAu2In", "space_group": "Fm-3m", "property": "phonon-limited electrical resistivity", "method": {"name": "Harmonic phonons and their coupling to the electrons by linear response in r²SCAN, without spin–orbit coupling, and then the Boltzmann equation, whose result our own script scales to the converged plasma energy", "program": "our DFT code", "known_error": "In our tests it gave 0.35 to 1.6 times the measured resistivities of 37 compounds, and typically 0.85 times, but no crystal in those tests has 4f moments."}, "notes": ["The mesh of phonons stands for a supercell 12 Å wide. The electrons' smearing of 0.4 eV, with which the phonons were calculated, can hide a weak charge-density wave. For the sums over the Fermi surface, the phonons and their coupling were interpolated onto a much denser mesh.", "The wire is a square one along an edge of the cubic cell, whose walls scatter every electron diffusely. Wires in other directions may differ: in our two tests on cubic metals, they gave up to 7% more in NiAl, and about twice as much in ReO₃.", "The 4f moments of Ho, which would scatter the carriers too, are left out. Spin–orbit coupling is left out, which may matter with Au.", "In our tests on 20 superconductors, λ in r²SCAN was typically 1.5 times the value inferred from experiment.", "The remaining notes are on the crystal's structure and ground state.", "Ho is calculated as trivalent, with its 4f electrons held in the core, so their moment and levels are left out. Its PAW file is pslibrary's, regenerated with an added f projector that was set by agreement with VASP.", "The ground state's values with spin–orbit coupling are our DFT code's without it, plus the changes that VASP finds in r²SCAN, since our DFT code can't add it with our PAW files that hold 4f electrons in the core."], "values": {"resistivity_300K_microohm_cm": 19, "resistivity_rise_300K_percent_per_K": 0.34, "resistivity_77K_microohm_cm": 4.4, "resistivity_of_8nm_wire_along_best_of_three_axes_300K_microohm_cm": 31, "current_weighted_mean_free_path_300K_nm": 6.3, "drude_lifetime_300K_fs": 6.0, "electronic_thermal_conductivity_by_wiedemann_franz_300K_W_per_m_K": 38, "plasma_energy_eV": 6.5, "root_mean_square_fermi_speed_1e6_m_per_s": 0.94, "states_of_both_spins_at_fermi_level_per_eV_per_atom": 0.38, "electron_phonon_coupling_lambda": 0.68, "transport_electron_phonon_coupling": 0.69, "phonon_energy_below_which_half_of_the_transport_coupling_lies_meV": 5.4, "phonon_energy_below_which_half_of_the_resistivity_at_77K_lies_meV": 4.9}, "structure": {"cell": {"a": 6.913}, "sites": [["Ho", "4a", 0, 0, 0], ["Au", "8c", 0.25, 0.25, 0.25], ["In", "4b", 0.5, 0.5, 0.5]], "relaxed_in": "r²SCAN", "starting_structure": "a measured one from the Crystallography Open Database"}, "ground_state": {"method": "r²SCAN", "program": "our DFT code", "energy_above_hull_meV_per_atom": 0, "magnetic_order_without_4f_moments": "none"}, "notes_on_the_results": {"notes": ["In μΩ cm, the resistivity is 1207 times the transport coupling, λ_tr, over the square of the plasma energy in eV, times 0.99 for how fully 300 K excites the phonons, and times 0.99 for the rest: the current favours the states that scatter least, and the bands change within kT of the Fermi level. The rise with temperature and the value at 77 K are by Ziman's formula, which at 77 K lay 10 to 80% above the full Boltzmann equation in our tests.", "The mean free path isn't scaled to the converged plasma energy, and its convergence with the mesh for the Fermi surface wasn't checked. With an eighth of the points on the mesh for the Fermi surface, the resistivity comes out 1% higher, and the wire's differs by 1%. The full mesh's density of states is within 3% of the converged one. The phonons' own mesh wasn't refined. At q = (0.5, 0.5, 0.5) in the reciprocal axes of the cell that is given, where a distortion would double the primitive cell, the phonons are merely interpolated, so an instability there could be missed."]}, "run_times": {"this_property": ["Our DFT code, r²SCAN single point (4 atoms, 5×5×5 k-mesh): 5 s on 4 vCPUs (Intel Xeon).", "Our DFT code, r²SCAN relaxation, 2 runs (4 atoms, 4 steps): 11 s (8×8×8 k-mesh) and 16 s (14×14×14 k-mesh) on 4 vCPUs (Intel Xeon).", "Our DFT code, r²SCAN DFPT electron–phonon coupling with its ground state, Boltzmann resistivity and Eliashberg equations (4 atoms, 432 k-points, 16-point q-mesh, 8,192-point fine k- and q-mesh): 12 min on 16 vCPUs (Intel Xeon).", "Together these used 3.4 vCPU-hours."]}}